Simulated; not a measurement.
{"formula": "CrAm3N5", "space_group": "I4/mcm", "property": "magnetic ground state among collinear orders", "method": {"name": "r²SCAN", "program": "dft", "known_error": "On compounds of Ce, Yb and the actinides in our tests, it told rightly whether a magnet has a net moment or is an antiferromagnet in 29 of 41, and gave moments to 30 of 43 that have no magnetic order."}, "notes": ["The moments are spins alone, and a site's is that within a sphere whose radius is about 0.4 of its atom's shortest bond.", "A label such as Am1 counts that element's sites, in the structure's order.", "The values with spin–orbit coupling rest on a further run, with no atom moved and the spins started along c. All the others leave it out.", "The polarisation is averaged over about 0.1 eV.", "Nearly all the compounds of Am from which the hull is built are copies of like elements' compounds, so a missing competing phase is likelier than usual.", "A partly filled 5f shell has several states in r²SCAN, and a calculation can end in one that is up to 0.1 eV per atom above the lowest, with another gap and another ranking of the magnetic orders. In our tests, r²SCAN's volumes for metals with moments on americium ran from 4 to 15% too large. In our tests against measurement, r²SCAN bound trivalent americium too weakly, by about 0.8 eV for each Am atom, and tetravalent by 0.4. So it can make americium divalent where it really isn't.", "The moments on americium are the spins alone, without the orbital moment. In trivalent americium, the usual kind, the orbital moment cancels the spin, so americium may really have no moment.", "The fillings of the 5f orbitals in these states weren't compared, so some of the difference between them may not be a coupling of the spins.", "r²SCAN can give a metal moments that are too large, or that the real one lacks, and can choose the wrong order."], "caution": "Some of these results are doubtful; see the notes after them.", "structure": {"cell": {"a": 6.59, "c": 10.935}, "sites": [["Cr", "4b", 0, 0.5, 0.25], ["Am", "4a", 0, 0, 0.25], ["Am", "8h", 0.1771, 0.6771, 0], ["N", "4c", 0, 0, 0], ["N", "16l", 0.1464, 0.6464, 0.3487]], "relaxed_in": "r²SCAN", "starting_structure": "a guess, made by putting other elements into another crystal's structure, with its cell estimated from like compounds, by learned potentials and a fit to DFT's volumes"}, "values": {"magnetic_order": "ferromagnetic", "kind_of_order_is_decided_in_this_method": true, "net_moment_μB_per_formula_unit": 18.0, "magnetisation_T": 1.77, "site_moments_μB": {"Cr": 0.51, "Am1": 5.96, "Am2": 5.36, "N1": -0.5, "N2": -0.19}, "spin_polarisation_at_fermi_level_percent": 100, "whole_band_gap_of_the_insulating_spin_eV": 2.12, "with_spin_orbit": {"sizes_of_spin_moments_μB": {"Cr": 0.53, "Am": {"from": 5.13, "to": 5.73}, "N": {"from": 0.17, "to": 0.44}}, "net_spin_moment_μB_per_formula_unit": 17.51}, "without_it_on_the_same_k_points": {"sizes_of_spin_moments_μB": {"Cr": 0.51, "Am": {"from": 5.36, "to": 5.96}, "N": {"from": 0.19, "to": 0.5}}, "net_spin_moment_μB_per_formula_unit": 18.0}, "list_of_orders": [{"order": "parallel spins", "energy_meV_per_magnetic_atom": 0}, {"order": "spins opposed in none of the Am2–Am2 pairs at 3.30 Å, none at 3.43 Å, half of the Am1–Am2 pairs at 3.66 Å, none of the Am1–Am1 pairs at 4.66 Å, none of the Am2–Am2 pairs at 4.85 Å, half of the Am1–Am2 pairs at 5.36 Å and all of the Am1–Am1 pairs at 5.47 Å (no moment on Cr)", "energy_meV_per_magnetic_atom": 58}, {"order": "spins opposed in all of the Am1–Cr pairs at 3.30 Å, none of the Am2–Am2 pairs at 3.30 Å, none at 3.43 Å, all of the Am1–Am2 pairs at 3.66 Å, none of the Am1–Am1 pairs at 4.66 Å, none of the Am2–Am2 pairs at 4.85 Å, all of the Am1–Am2 pairs at 5.36 Å and none of the Am1–Am1 pairs at 5.47 Å (0.4 μB on Cr)", "energy_meV_per_magnetic_atom": 83}]}, "ground_state": {"method": "r²SCAN", "program": "dft", "energy_above_hull_meV_per_atom": 0}, "notes_on_the_results": {"notes": ["By their coarse meshes of k-points, the list's energies can be several meV off.", "The pairs that N bridges at over 140° are Am–N–Cr at 4.07 Å (173°); and Am–N–Am at 4.85 to 5.47 Å (159 to 180°).", "This is the lowest state found from 20 collinear starts. The list's distances and energies, per Cr or Am atom, are from rougher runs with fewer k-points, on the structure relaxed from parallel spins. With the two compared states relaxed and with the full k-points, the best other state lies 54 meV per Cr or Am atom higher. The list leaves out further states, from +122 up.", "The Cr ions lie on a symmetry axis and, by a rough count from the net moment, may have their d level partly filled, and no run started from a Jahn–Teller distortion that alternates from ion to ion. So r²SCAN could have missed a gap that needs such a distortion, or an order of the orbitals or charges.", "It is a half-metal, with its gap in the minority spin. DFT can miss strong correlation in the 5f bands of americium, so the real states at the Fermi level may be quite different."]}}